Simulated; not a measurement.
{"title": "A matched pair for the selective deposition of Mo: MoCl₅, with no inhibitor, on NiSi(010) and on SiO₂", "precursor": "MoCl₅ [molybdenum pentachloride]", "co-reactant": "H₂ [hydrogen]", "series": ["Selective deposition: MoCl₅ [molybdenum pentachloride], with no inhibitor, on two surfaces. The first is each member in turn, and the second is amorphous SiO₂ with 4.1 OH per nm²", "Selective deposition: each precursor, with no inhibitor, on two surfaces. The first is bare NiSi(010), in the setting Pnma, whose b is the shortest axis, and the second is amorphous SiO₂ with 4.1 OH per nm²"], "method": "Plane-wave PAW DFT, on periodic slabs. Learned potentials quenched any glass and proposed the poses and paths, and r²SCAN+rVV10 refined the lowest, so it gives the structures, bond lengths and charges. The other functionals' energies are single points on those structures, with hybrids only where the slab has a gap. A lower pose or path may exist, and only a few sorts of first reaction were searched.", "known_errors": "Such calculations failed our test of whether they predict a measured selectivity. A kinetic rule, which we fixed beforehand, turned their energies into a call of growth on one surface, on the other, or with no selectivity. It was right for 22 of 50 published cases (44%), where always saying “no selectivity” is right for 25. Of the 25 selective cases it got 6 and had 3 backwards, and it called 9 of the other 25 selective. Where all the functionals agreed it was right for 19 of 38. On 24 further cases it got 11, as does that same guess. This tests the slabs, the energies and that rule together, and says nothing of any one energy's accuracy. The simpler comparisons of rates that are given here weren't tested themselves, and neither they nor the methods' agreement should be read as a forecast of whether or where a film grows. Each surface is one small, ideal patch, which is taken to stay as it is. A rate is that of the most reactive site that was found, however scarce, so a face with few such sites can seem as reactive as one with many. Steps, grain boundaries, dirt, later reactions, the precursor's decomposition in the gas and the growth of nuclei are left out, so a ratio of first steps' rates isn't a film's selectivity. This method's transition states missed our check against measurements: r²SCAN+rVV10 put 18 of 19, mostly of small molecules on silicon and metals, lower against the gas than experiments do, and was off by 0.38 eV on average (76% of their mean size, or 3.7 decades in a rate at 250 °C), and rev-vdW-DF2 by 0.30 eV (59%). A second check judged r²SCAN+rVV10's mean errors by pass marks that we fixed beforehand. Its measurements are mostly of small molecules, and its desorptions mostly of weakly bound ones, near 200 K. The 55 free-energy barriers to desorption from metals were 22% off, mostly too high, which passes, but is no better than guessing one value for all (rev-vdW-DF2 was 30% off, mostly too low, and misses). Without Au and Ag r²SCAN+rVV10's error is 32%, which would miss. The 31 on bare oxides and graphite were 18% off, which passes (rev-vdW-DF2 was 29% off, and misses). The 20 prefactors of desorption were 1.5 decades off, mostly too high, which only just passes, but is no better than guessing one value for all. The 16 free-energy barriers to a first reaction on metals were 26% off, mostly too low, which misses (rev-vdW-DF2 was 26% off, mostly too low, and misses). The 14 free-energy barriers to a layer's decomposition on metals were 51% off, mostly too high, which misses, and is no better than guessing one value for all (rev-vdW-DF2 was 50% off, and misses). The worst was four times too high, in a perfect layer that left its fragments no free site, and 3 more layers gave no value. The 10 chances that a precursor reacts at a collision were 4.2 decades off, too high in 8, which misses, and is no better than guessing one value for all (rev-vdW-DF2 was 4.0 decades off, too high in 8, and misses). About half of those references are our estimates from the dose that saturates a face, whereas the calculation is for its best site. The 12 chances that H₂ or CH₄ reacts at a collision with a metal were 1.6 decades off, too high in 12, which passes (rev-vdW-DF2 was 1.0 decades off, too high in 10, and passes). The 43 full layers' densities were 27% off, which misses. On metals the outcome was right for 42 of 43 molecules that react on heating, and 18 of 27 that leave whole, which misses. Another 5 of its slowest cases hadn't ended. No rate was checked for a precursor of Mo, Ru or Hf, on a native oxide, or for any precursor on a layer. The NiSi(010) slab isn't in its lowest form. The values here count from the slab as it was prepared, unless they say otherwise. We didn't test whether a state has taken a lower form. The SiO₂ slab isn't in its lowest form. The values here count from the slab as it was prepared, unless they say otherwise.", "definitions": "Energies are electronic ones, in eV, with no zero-point term. A binding energy, a top and a reaction energy count from the surface and the molecule apart, and are negative where they lie lower. A reaction's top is its highest saddle, or what stands in for one, and its products may lie higher still. Its barrier is that top above the whole molecule's bound state, as it's given. No barrier was searched between that state and the gas or a path's start, so the desorption barrier is taken as the binding's size. A reaction's values are those of the site where its path was followed, and its product may lie lower at another. A table of the fastest reaction's rates takes each method's own fastest at each temperature. A star marks what is bound to the surface, and ·H a molecule or ligand that has taken up a hydrogen.", "rates": {"about": "Rates are by transition-state theory, from each named method's energies on r²SCAN+rVV10's structures, with a value for each temperature. The spread is the range of the methods' logarithms. rev-vdW-DF2 and optB88-vdW are close kin, so their agreement shows little. Gases are ideal, with their translation, rigid rotation, symmetry number and spin. Calculated vibrations are r²SCAN+rVV10's harmonic ones, of the whole molecule and of the surface's light atoms that it engages. A small imaginary one counts as real, and any under 50 cm⁻¹ is raised to that. Estimated vibrations come from a rule of ours, which turns a gas's rigid motions into soft vibrations and is fitted to calculated ones, so their prefactors are only typical ones. On 919 calculated states, most of them outside that fit, it misses the free energy's thermal part by 12% on average (about 13-fold in a rate at 280 °C), and by far more with bulky ligands, so it's shifted to match a like calculated state where there is one. Where H₂ meets a precursor's fragment, the estimate for a top or an added product is instead the median of the like calculated ones, which misses those by 7% on average. Every site is taken to cover 0.2 nm², to match the calculated one, to ignore its neighbours and to trap each molecule that strikes it while it's empty. Desorption follows from that by detailed balance. “At once” marks a constant over kT/h, about 10¹³ s⁻¹, where this theory fails and no spread is given. A reaction's rate is how fast an unreacted site is converted for good, if that were its only reaction. A product can fall back until its by-product leaves, or until a further step uses it up, which is assumed to take a second. Only the time that a site spends unreacted is counted, so a rate can exceed that step's. A reaction with no barrier, whose product lies below the bound molecule, is taken straight from the gas, with no wait as that molecule, so its rate is an upper limit. An H atom that splits off an arriving molecule on a metal is assumed not to return. The rate includes the wait for a molecule, so it can't exceed the collisions, and methods that all reach that limit may still differ on the barrier. Tunnelling, other conformers and a weakly bound molecule's free gliding are left out, so the spread isn't the whole error. These are single steps on an ideal face, and not rates of growth.", "celsius": [250, 400, 550], "pressures_Pa": {"precursor": 10, "co-reactant": 100}}, "surfaces": {"NiSi(010)": {"is": "bare NiSi(010), in the setting Pnma, whose b is the shortest axis", "note": "This five-layer slab takes a (1×2) distortion of up to 0.5 Å, which is calculated and not a measured one, and an adsorbate can change it.", "work_function_eV": {"r²SCAN+rVV10": 4.78}}, "SiO₂": {"is": "amorphous SiO₂ with 4.1 OH per nm²", "note": "This is one patch of 1.5 nm² of one glass, whose sites differ from each other and from other patches'. It has strained small rings, and hollows about 5 Å deep.", "slab's_band_edges_from_the_vacuum_eV": {"r²SCAN+rVV10": {"highest_filled": -8.15, "lowest_empty": -1.93}, "HSE06-D3(BJ)": {"highest_filled": -9.09, "lowest_empty": -1.75}}}}, "precursor_on_the_clean_surfaces": {"NiSi(010)": {"cell": "1.13 nm², 80 atoms before the gas, 3×3 k-points and 510 eV", "whole_molecule": {"held_by": "1 bond between its Mo and the face's Si, 2 bonds between its Cl and the face's Si and 3 bonds between its Cl and the face's Ni", "shortest_distances_Å": {"its Mo to the face's Si": 2.54, "its Cl to the face's Si": 2.21, "its Cl to the face's Ni": 2.26}, "its_most_stretched_bond": "Mo–Cl, by 19%", "bader_charge_of_the_bound_molecule_e": -1.59, "binding_energy_eV": {"r²SCAN+rVV10": -4.58, "rev-vdW-DF2": -3.83, "optB88-vdW": -3.85, "spread": "0.75 eV (16%)"}, "vibrations": "calculated", "desorption": {"log10_prefactor_per_second_at_400_C": 18.6, "log10_rate_constant_per_second": {"r²SCAN+rVV10": [-24.1, -14.6, -8.5], "rev-vdW-DF2": [-16.9, -9.0, -4.0], "optB88-vdW": [-17.1, -9.1, -4.1], "spread": [7.2, 5.6, 4.5]}}}, "fastest_reaction_by_r²SCAN+rVV10_at_400_C": {"equation": "MoCl₅ → MoCl₄* + Cl*", "doubts": ["Some of these results are doubtful; see the notes after them."], "sort": "scission of its Mo–Cl bond", "bader_charge_of_the_gas's_atoms_at_its_end_e": -1.75, "reaction_energy_eV": {"r²SCAN+rVV10": -4.76, "rev-vdW-DF2": -3.97, "optB88-vdW": -4.06, "spread": "0.79 eV (17%)"}, "vibrations": "calculated", "notes_on_the_results": {"doubts": ["No barrier was found on the path to its product, so its rate is an upper limit."]}}, "log10_rate_of_the_fastest_reaction_per_site_per_second": {"r²SCAN+rVV10": [4.1, 4.1, 4.0], "rev-vdW-DF2": [4.1, 4.1, 4.0], "optB88-vdW": [4.1, 4.1, 4.0], "spread": [0.0, 0.0, 0.0]}}, "SiO₂": {"cell": "1.45 nm², 101 atoms before the gas, 1×1 k-points and 540 eV", "whole_molecule": {"held_by": "1 bond between its Mo and the face's O and 1 hydrogen bond between its Cl and the face's H", "shortest_distances_Å": {"its Mo to the face's O": 2.28, "its Cl to the face's H": 2.11}, "bader_charge_of_the_bound_molecule_e": -0.04, "binding_energy_eV": {"r²SCAN+rVV10": -1.08, "rev-vdW-DF2": -0.9, "optB88-vdW": -1.18, "HSE06-D3(BJ)": -1.15, "spread": "0.28 eV (26%)"}, "vibrations": "calculated", "desorption": {"log10_prefactor_per_second_at_400_C": 17.6, "log10_rate_constant_per_second": {"r²SCAN+rVV10": [8.3, 10.4, 11.7], "rev-vdW-DF2": [10.0, 11.7, 12.8], "optB88-vdW": [7.4, 9.7, 11.1], "HSE06-D3(BJ)": [7.6, 9.9, 11.3], "spread": [2.6, 2.0, 1.7]}}}, "fastest_reaction_by_r²SCAN+rVV10_at_400_C": {"equation": "O–H* + MoCl₅ → O–MoCl₄* + HCl", "doubts": ["Some of these results are doubtful; see the notes after them."], "sort": "exchange of its Cl with the face's O–H", "lengths_at_its_top_Å": {"O–H, parting": 1.83, "H–Cl, forming": 1.31, "Mo–O, forming": 1.96}, "barrier_eV": {"r²SCAN+rVV10": 0.66, "rev-vdW-DF2": 0.6, "optB88-vdW": 0.56, "HSE06-D3(BJ)": 0.64, "spread": "0.10 eV (15%)"}, "reaction_energy_with_the_by_product_in_the_gas_eV": {"r²SCAN+rVV10": -0.2, "rev-vdW-DF2": -0.15, "optB88-vdW": -0.4, "HSE06-D3(BJ)": -0.35, "spread": "0.25 eV (125%)"}, "the_same_with_the_product_settled_to_a_lower_form_which_the_rates_do_not_use_eV": {"r²SCAN+rVV10": -0.67, "rev-vdW-DF2": -0.5, "optB88-vdW": -0.65, "HSE06-D3(BJ)": -0.72, "spread": "0.22 eV (33%)"}, "desorption_barrier_of_the_by_product_eV": {"r²SCAN+rVV10": 0.34, "rev-vdW-DF2": 0.31, "optB88-vdW": 0.4, "HSE06-D3(BJ)": 0.37, "spread": "0.09 eV (26%)"}, "vibrations": "calculated", "log10_prefactor_per_second_at_400_C": 13.3, "notes_on_the_results": {"doubts": ["Another proposed path, which might be lower, came to nothing in DFT."]}}, "log10_rate_of_the_fastest_reaction_per_site_per_second": {"r²SCAN+rVV10": [3.1, 2.3, 1.8], "rev-vdW-DF2": [2.2, 1.6, 1.2], "optB88-vdW": [4.1, 3.7, 3.1], "HSE06-D3(BJ)": [3.8, 3.0, 2.4], "spread": [1.9, 2.1, 1.9]}, "other_reactions": [{"equation": "MoCl₅ → MoCl₄* + Cl*", "no_result": "DFT followed it, but its top, its product or its rate was unsound, so its values are left out. As calculated it wasn't clearly faster than those that are given, though it might be."}]}}, "co_reactant_on_the_clean_surface": {"NiSi(010)": {"cell": "1.13 nm², 80 atoms before the gas, 3×3 k-points and 510 eV", "whole_molecule": {"held_by": "no bond or hydrogen bond, going by distances", "shortest_distances_Å": {"its H to the face's Ni": 1.68}, "its_most_stretched_bond": "H–H, by 10%", "bader_charge_of_the_bound_molecule_e": -0.03, "binding_energy_eV": {"r²SCAN+rVV10": -0.33, "rev-vdW-DF2": -0.17, "optB88-vdW": -0.1, "spread": "0.23 eV (70%)"}, "vibrations": "calculated", "desorption": {"log10_rate_constant_per_second": {"r²SCAN+rVV10": [12.7, "at once", "at once"], "rev-vdW-DF2": ["at once", "at once", "at once"], "optB88-vdW": ["at once", "at once", "at once"]}}}, "fastest_reaction_by_r²SCAN+rVV10_at_400_C": {"equation": "H₂ → H* + H*", "doubts": ["Some of these results are doubtful; see the notes after them."], "sort": "scission of its H–H bond", "lengths_at_its_top_Å": {"H–H, parting": 1.44}, "bader_charge_of_the_gas's_atoms_at_its_end_e": -1.34, "barrier_eV": {"r²SCAN+rVV10": 0.45, "rev-vdW-DF2": 0.42, "optB88-vdW": 0.44, "spread": "0.03 eV (7%)"}, "top_eV": {"r²SCAN+rVV10": 0.12, "rev-vdW-DF2": 0.24, "optB88-vdW": 0.34, "spread": "0.22 eV (183%)"}, "reaction_energy_eV": {"r²SCAN+rVV10": -1.33, "rev-vdW-DF2": -1.05, "optB88-vdW": -1.06, "spread": "0.28 eV (21%)"}, "vibrations": "calculated", "log10_prefactor_per_second_at_400_C": 12.9, "notes_on_the_results": {"doubts": ["By r²SCAN+rVV10 at 400 °C its H could return within a second, so its rate holds only if that H is carried off.", "Its reaction energy is that of a lower form of the product, to which no way was calculated."]}}, "log10_rate_of_the_fastest_reaction_per_site_per_second": {"r²SCAN+rVV10": [2.9, 3.2, 3.3], "rev-vdW-DF2": [1.7, 2.2, 2.6], "optB88-vdW": [0.8, 1.5, 2.0], "spread": [2.1, 1.7, 1.3]}}}, "comparison": {"about": "These are calculated steps on ideal slabs, and no forecast of whether or where a film grows, even where the methods agree. A rule that we built on such steps called 22 of 50 published cases of selective deposition rightly (44%), where always saying “no selectivity” gets 25. What follows comes from the same states as the rates above. The precursor's uptake is how often an empty site gains it for at least a second. Where the bound molecule stays that long, every collision is assumed to count, less any that a calculated saddle before that state turns back. Otherwise it's the collisions times the chance of its likeliest reaction that leaves its central atom there. It has a range where a product can fall back or carry that atom off, or where the whole molecule, if it ignored its neighbours, would fill most sites but leaves within a second, as the further step that uses that state up takes a second or no time. Where r²SCAN+rVV10 has a by-product leave within that second, its calculated exit is the further step, and gives no range.", "log10_of_the_precursor's_uptake_on_NiSi(010)_over_that_on_SiO₂": {"r²SCAN+rVV10": [1.0, 1.8, 2.2], "rev-vdW-DF2": [2.0, 2.5, 2.8], "optB88-vdW": [0.0, 0.4, 1.0], "spread": [2.0, 2.1, 1.8]}, "at_400_C": "By r²SCAN+rVV10, on NiSi(010) the precursor binds by 4.6 eV and stays, and is assumed to be taken up at every collision, which is an upper limit, as any barrier on its way in is left out. On SiO₂ the precursor is taken up by reacting (O–H* + MoCl₅ → O–MoCl₄* + HCl), at about 10^2 s⁻¹. On SiO₂ that reaction may have an easier way than the one that is given, so the rate may be too low. Its calculated uptake is at least tenfold faster on NiSi(010) by r²SCAN+rVV10 and rev-vdW-DF2, but within tenfold on the two by optB88-vdW. It's over 1 s⁻¹ on both by all 3 methods."}, "run_times": {"about": "Measured hours of all the calculations that this pair draws on, most of which other records share. A card is a GPU.", "programs": ["dft", "dft", "PET-MAD-S 1.6.0", "simple-dftd3 1.7"], "r²SCAN+rVV10": {"core_hours": 557.08}, "rev-vdW-DF2": {"core_hours": 20.71}, "optB88-vdW": {"core_hours": 14.55}, "HSE06-D3(BJ)": {"core_hours": 6.76, "card_hours": 0.06}, "ωB97M-V": {"core_hours": 2.57}, "searches, and other runs": {"core_hours": 99.47, "card_hours": 0.06}}}